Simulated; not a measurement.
{"formula": "Na4PbCe3S8", "space_group": "R-3m", "property": "electric field gradients and quadrupole couplings", "method": {"name": "r²SCAN", "program": "dft", "known_error": "In our tests on 74 crystals, none a known magnet or with a U, 83 quadrupole couplings lay typically 10% from the measured ones, but small ones can be far off, and in four salts with nearly degenerate d orbitals Fe's Mössbauer splittings were mostly 1.6 to 3 times too large."}, "notes": ["The gradients are for atoms at rest. Vzz is the tensor's principal value of largest size. A coupling is the size of eQVzz/h, for the isotope's tabulated quadrupole moment Q (Stone, IAEA, INDC(NDS)-0833, 2021). A site's number counts its element's sites in the structure's order.", "Spin–orbit coupling is left out, which can move the gradients at and beside Pb and Ce. In our tests it moved some heavy elements' by next to nothing, and Bi's in Bi₂Se₃ by over half.", "We haven't compared a gradient at Pb with measurement, so the known error doesn't cover it.", "The gradients are those of the magnetic state, whose order, uneven filling of the orbitals or slight distortion can give a site a gradient or an asymmetry that the structure's symmetry forbids. Where it makes a site's atoms differ, the largest is given. An NQR line leaves out the hyperfine field of that order, which would split it.", "The remaining notes are on the crystal's structure and ground state.", "r²SCAN leaves the 4f electron of trivalent Ce at the Fermi level, which can make an insulator a metal. A partly filled 4f shell has several states in r²SCAN, and a calculation can end in one that is up to 0.1 eV per atom above the lowest.", "r²SCAN can give a metal moments that are too large, or that the real one lacks, and can choose the wrong order."], "caution": "Some of these results are doubtful; see the notes after them.", "structure": {"cell": {"a": 8.302, "c": 19.775}, "sites": [["Na", "3a", 0, 0, 0], ["Na", "9e", 0.5, 0, 0], ["Pb", "3b", 0, 0, 0.5], ["Ce", "9d", 0.5, 0, 0.5], ["S", "6c", 0, 0, 0.2447], ["S", "18h", 0.1596, 0.8404, 0.0887]], "relaxed_in": "r²SCAN", "starting_structure": "a calculated one from the Alexandria database"}, "values": {"sites": {"Na1": {"Vzz_1e21_V_per_m2": -0.14, "asymmetry": 0.01, "Vzz_axis": "along c", "isotope": "23Na", "quadrupole_coupling_size_MHz": 0.343, "highest_NQR_line_MHz": 0.172}, "Na2": {"Vzz_1e21_V_per_m2": 0.1, "asymmetry": 0.34, "isotope": "23Na", "quadrupole_coupling_size_MHz": 0.259, "highest_NQR_line_MHz": 0.132}, "Pb": {"Vzz_1e21_V_per_m2": 2.78, "asymmetry": 0.01}, "Ce": {"Vzz_1e21_V_per_m2": null}, "S1": {"Vzz_1e21_V_per_m2": -0.31, "asymmetry": 0.0, "isotope": "33S", "quadrupole_coupling_size_MHz": 0.515, "highest_NQR_line_MHz": 0.258}, "S2": {"Vzz_1e21_V_per_m2": 2.27, "asymmetry": 0.05, "isotope": "33S", "quadrupole_coupling_size_MHz": 3.8, "highest_NQR_line_MHz": 1.9}}}, "ground_state": {"method": "r²SCAN", "program": "dft", "energy_above_hull_meV_per_atom": 2, "magnetic_order": "ferrimagnetic", "kind_of_order_is_decided_in_this_method": false}, "notes_on_the_results": {"notes": ["In 10²¹ V/m², Vzz comes out as +5.85 (asymmetry 0.19) at Ce. That isn't given as a value, since the f shell may be partly filled, and this calculation can't be relied on for which of its orbitals are filled.", "At Pb, S1 and S2, a coarser mesh of k-points may change the gradient by up to a quarter, or by 0.04 × 10²¹ V/m² where it is small.", "The remaining notes are on the crystal's structure and ground state.", "The magnetic order is undecided, since the lowest states are too close to rank with confidence.", "The magnetic order is in doubt, since the runs that ranked the orders may have filled the orbitals differently.", "The ground state's Fermi level lies less than 0.1 eV above a gap of about 0.5 eV, with 2 electrons between them for every 16 atoms, and less than 0.1 eV below a gap of about 0.7 eV, with 1 hole between them for every 16 atoms."]}, "run_times": {"this_property": ["r²SCAN single point with electric field gradients, 2 runs (16 atoms, spin-polarised): 4.2 min (6×6×6 k-mesh) and 8.6 min (8×8×8 k-mesh) on 16 vCPUs (Intel Xeon)."]}}